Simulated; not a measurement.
{"formula": "BaClF", "space_group": "P4/nmm", "property": "lattice thermal conductivity", "of": {"temperature_K": 300}, "method": {"name": "the phonons' Boltzmann equation with three-phonon, four-phonon and isotope scattering, and wave-like tunnelling between branches, on forces from r²SCAN", "program": "The DFT code, phono3py 4.13 and FourPhonon 1.3, with our own scripts for the force constants", "known_error": "In our test of r²SCAN near 300 K on 44 crystals that are bonded in three dimensions, it lay typically 13% above single crystals' measured values and 50% above polycrystals', and one in ten was off by a factor of 2."}, "notes": ["The conductivity is a mean over directions, for the perfect lattice as it is at 0 K, whether or not that survives to this temperature.", "The force constants were fitted to the forces in 108 randomly displaced supercells, with Born charges found by perturbation theory with r²SCAN.", "The strongest bonds set the cubic forces' share, which says little of a loosely held atom.", "The carriers' medians are weighted by the heat that each mode carries, and that of the free path needn't be the product of the other two. These medians follow whichever modes still carry the heat, so more scattering can raise them.", "Branches are counted from the lowest at each wavevector.", "The phonons' mesh has 2,025 wavevectors, and a listed mode's share of the heat is that of all its equivalent wavevectors together. The modes nearest Γ also stand for the longer waves that the mesh misses, so their shares, and those of the lowest frequencies, depend on the mesh.", "Tunnelling between branches is in the conductivity, and is left out of the shares of the heat and of the medians.", "Wavevectors q are in the reciprocal axes of the conventional cell.", "The remaining notes are on the crystal's structure and ground state.", "The gap of a halide in r²SCAN is typically 25 to 35% too narrow, by our tests."], "caution": "Some of these results are doubtful; see the notes after them.", "structure": {"origin_choice": 2, "cell": {"a": 4.405, "c": 7.24}, "sites": [["Ba", "2c", 0.25, 0.25, 0.2039], ["Cl", "2c", 0.25, 0.25, 0.6495], ["F", "2a", 0.75, 0.25, 0]], "relaxed_in": "r²SCAN", "starting_structure": "a measured one from the Crystallography Open Database"}, "values": {"conductivity_W_per_m_K": 2.9, "conductivity_by_axis_W_per_m_K": {"a": 3.3, "b": 3.3, "c": 2.2}, "isotopically_pure_conductivity_W_per_m_K": 2.9, "conductivity_in_100_nm_grains_W_per_m_K": 2.3, "conductivity_by_axis_within_one_100_nm_grain_W_per_m_K": {"a": 2.6, "b": 2.6, "c": 1.6}, "frequency_below_which_heat_is_carried_in_100_nm_grains_cm-1": {"50%": 62, "90%": 157}, "percent_of_heat_by_the_lowest_three_branches_in_100_nm_grains": 71, "lattice_thermal_diffusivity_mm2_per_s": 1.7, "isochoric_heat_capacity_MJ_per_m3_K": 1.68, "heat_carriers": {"median_free_path_nm": 14, "median_speed_km_per_s": 1.9, "median_lifetime_ps": 7.3, "percent_of_heat_capacity_that_carries_half_the_heat": 2.9}, "frequency_below_which_heat_is_carried_cm-1": {"50%": 53, "90%": 132}, "percent_of_heat_by_frequency_cm-1": {"0 to 25": 20, "25 to 50": 26, "50 to 75": 26, "75 to 100": 12, "100 to 125": 4, "125 to 150": 3, "150 to 175": 1, "175 to 200": 0, "200 to 225": 2, "over 225": 5}, "percent_of_heat_by_branch": {"1": 25, "2": 26, "3": 26, "4": 6, "5": 4, "6": 2, "7 to 18": 12}, "modes_that_carry_the_most_heat": [{"branch": 3, "at": "q = (1/15, 0, 0)", "equivalent_wavevectors": 4, "frequency_cm-1": 21, "speed_km_per_s": 4.1, "lifetime_ps": 59, "percent_of_heat": 3.7}, {"branch": 2, "at": "q = (1/15, 1/15, 0)", "equivalent_wavevectors": 4, "frequency_cm-1": 17, "speed_km_per_s": 2.3, "lifetime_ps": 140, "percent_of_heat": 2.5}, {"branch": 3, "at": "q = (1/15, 0, 1/9)", "equivalent_wavevectors": 8, "frequency_cm-1": 29, "speed_km_per_s": 3.9, "lifetime_ps": 24, "percent_of_heat": 2.5}, {"branch": 1, "at": "q = (1/15, 0, 1/9)", "equivalent_wavevectors": 8, "frequency_cm-1": 14, "speed_km_per_s": 1.9, "lifetime_ps": 80, "percent_of_heat": 2.0}, {"branch": 3, "at": "q = (0, 0, 1/9)", "equivalent_wavevectors": 2, "frequency_cm-1": 20, "speed_km_per_s": 3.8, "lifetime_ps": 60, "percent_of_heat": 1.7}, {"branch": 2, "at": "q = (1/15, 1/15, 1/9)", "equivalent_wavevectors": 8, "frequency_cm-1": 20, "speed_km_per_s": 2.3, "lifetime_ps": 53, "percent_of_heat": 1.6}, {"branch": 1, "at": "q = (1/15, 0, 0)", "equivalent_wavevectors": 4, "frequency_cm-1": 11, "speed_km_per_s": 2.2, "lifetime_ps": 90, "percent_of_heat": 1.6}, {"branch": 3, "at": "q = (2/15, 1/15, 1/9)", "equivalent_wavevectors": 16, "frequency_cm-1": 49, "speed_km_per_s": 3.6, "lifetime_ps": 10, "percent_of_heat": 1.3}], "heat_capacity_weighted_anharmonic_linewidth_percent_of_frequency": 2.5, "cubic_forces_at_classical_thermal_displacements_percent_of_harmonic": 21, "four_phonon_percent_of_heat_carrying_phonons_scattering": 8, "tunnelling_percent_of_conductivity": 4}, "ground_state": {"method": "r²SCAN", "program": "dft", "energy_above_hull_meV_per_atom": 0, "magnetic_order": "none"}, "notes_on_the_results": {"notes": ["The conductivity would be 10% higher without four-phonon scattering, and 1% lower in the relaxation-time approximation.", "Our own correction for the longest sound waves, which phono3py's mesh samples poorly, gives 8% of the conductivity.", "The grains' walls are taken to scatter every phonon. The conductivity in grains includes 0.12 W/(m K) of tunnelling, which was calculated again with the walls' scattering added to the modes' widths. The values by axis within one grain include tunnelling.", "Tunnelling isn't calculated again for the mean values without four-phonon scattering and with one isotope of each element, but is held at 0.12 W/(m K).", "By the fitted force constants, the lowest optical mode at Γ is 82 cm⁻¹, moving the atoms mostly perpendicular to c, with 91% of its kinetic energy on Ba; and the lowest mode of the waves that double the cell, at Z, is 36 cm⁻¹, moving the atoms mostly perpendicular to c, with 81% of its kinetic energy on Ba and 11% on F. Under 40 cm⁻¹ the fit can be off by tens of cm⁻¹, and can hide a weak instability. A mode can be low because its atoms are heavy, so these shares needn't show which atom is held most loosely.", "A separate calculation of its harmonic spectrum, by frozen waves, found no imaginary mode at its own wavevectors."]}, "run_times": {"this_property": ["Drawing of randomly displaced supercells: 1 s on 4 vCPUs (Intel Xeon).", "r²SCAN single point, 112 runs: from 7 s (18 atoms, 2×2×2 k-mesh) to 18 s (30 atoms, 2×2×2 k-mesh) on 4 vCPUs (AMD EPYC), summing to 20 min.", "r²SCAN DFPT permittivity and Born charges with their ground state (6 atoms, 64 k-points, further k-points of its own for the field's response): 13 s on 4 vCPUs (AMD EPYC).", "phono3py and FourPhonon, phonon Boltzmann transport with three-phonon scattering and randomly sampled four-phonon processes, after a fit of force constants to given forces (6 atoms, 2,025 three-phonon q-points): 3.4 min on 16 vCPUs (AMD EPYC).", "Together these used 2.3 vCPU-hours."]}}